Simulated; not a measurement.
{"formula": "FeAl", "space_group": "P4/mmm", "property": "relaxed structure and ground state", "method": {"name": "BEEF-vdW", "program": "VASP 6.6.1", "in_general": "The crystal is relaxed with density functional theory in VASP, a plane-wave PAW code, using BEEF-vdW, a nonlocal van der Waals functional that was trained on molecules, solids and surfaces, with spin. DFT starts from a learned potential's guess (PET-MAD or PET-OMat) where that lies near the starting structure, and from the starting structure too where the guess goes far. A few collinear magnetic orders are tried wherever a moment survives, and the relaxation keeps the starting symmetry unless such an order lowers it. All this is at 0 K, for perfectly ordered crystals, without zero-point energy, spin–orbit coupling or a Hubbard U. VASP gives the energies, forces and stresses, and our own optimiser moves the atoms and the cell, with the stress corrected for the finite cutoff."}, "values": {"volume_Å3_per_atom": 12.17, "density_g_per_cm3": 5.65, "formation_energy_eV_per_atom": -0.296, "band_gap_eV": 0.0, "magnetic_order": "antiferromagnetic", "net_spin_moment_μB_per_formula_unit": 0.0, "largest_atomic_spin_moment_μB": 1.34}, "structure": {"cell": {"a": 2.963, "c": 2.773}, "sites": [["Fe", "1a", 0, 0, 0], ["Al", "1d", 0.5, 0.5, 0.5]], "relaxed_in": "BEEF-vdW", "starting_structure": "a measured one from the Crystallography Open Database", "before_relaxation": {"space_group": "Pm-3m", "cell": {"a": 2.91}, "sites": [["Fe", "1a", 0, 0, 0], ["Al", "1b", 0.5, 0.5, 0.5]]}}, "measured": ["Measured at an unlisted temperature, in space group Pm-3m: a = 2.910 Å (Makhlouf et al., Journal of Magnetism and Magnetic Materials 135, 257, 1994; COD 1541193). The relaxed volume is 1.2% smaller. The relaxed crystal is less symmetric than the measured one: its cell's shape differs by strains of up to 4.4%."], "notes_on_the_results": {"notes": ["Relaxed FeAl: space group P4/mmm, 2 atoms in the primitive cell, 12.17 Å³ per atom, 5.65 g/cm³", "The crystal began in space group Pm-3m with 2 atoms in the primitive cell, and lost some of that symmetry.", "Neighbours: Fe has 8 Al at 2.51 Å and 6 Fe (2 at 2.77 and 4 at 2.96 Å). Al has 8 Fe at 2.51 Å and 6 Al (2 at 2.77 and 4 at 2.96 Å).", "Formation energy: −0.296 eV per atom, from ferromagnetic bcc Fe (space group Im-3m) and fcc Al (space group Fm-3m).", "Magnetism: antiferromagnetic, with no net moment. Spins are parallel out to 2.77 Å, and opposed in all of the Fe–Fe pairs at 2.96 Å and in all at 4.06 Å. The spins form alternating (110) layers, 2.1 Å apart. The moments within atomic spheres, whose radii are about 0.4 of each atom's shortest bond and so grow with it, are Fe ±1.34 μB.", "This is the lowest state found from 12 collinear starts. On the structure relaxed from parallel spins, rougher runs with fewer k-points give the states these energies in meV per Fe, by the share of Fe–Fe pairs that are opposed: parallel (0.8 μB on Fe), 0; 1/6 at 2.88 Å (0.8 μB on Fe), +8.3; this order (2/3 at 2.88 Å), +22; 1/3 at 2.88 Å (0.8 μB on Fe), +24. With each relaxed and with the full k-points, this state lies 16.2 meV per Fe below parallel spins. The list leaves out further states, from +26 up.", "This order ends lower than in the list, after a relaxation that strains the crystal by up to 3.8%.", "Band gap (BEEF-vdW): none, so it is a metal. The density of states at the Fermi level, averaged over about 0.1 eV, is 0.79 per eV per atom."]}, "run_times": {"this_calculation": ["VASP, BEEF-vdW single point, 16 runs (light settings): from 10 s (2 atoms, 256 k-points, spin-polarised) to 93 s (8 atoms, 512 k-points, spin-polarised) on 16 vCPUs, summing to 9.7 min.", "The learned potential PET-OMat, finite-difference Hessian to precondition DFT's relaxation, 10 runs: from 8 s to 10 s (both of those: 2 atoms) on 4 vCPUs (AMD EPYC), summing to 95 s.", "VASP, BEEF-vdW relaxation, 10 runs (spin-polarised): from 45 s (2 atoms, 2,048 k-points, 3 steps) to 8.1 min (4 atoms, 2,662 k-points, 4 steps) on 16 vCPUs, summing to 28 min.", "VASP, BEEF-vdW single point with band energies (4 atoms, 2,662 k-points, bands at 228 k-points, spin-polarised): 1.7 min on 16 vCPUs (Intel Xeon).", "Together these used 11 vCPU-hours."]}}